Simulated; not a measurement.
{"formula": "NaCeOsH6", "space_group": "F-43m", "property": "magnetic ground state among collinear orders", "method": {"name": "r²SCAN", "program": "dft", "known_error": "On compounds of Ce, Yb and the actinides in our tests, it told rightly whether a magnet has a net moment or is an antiferromagnet in 29 of 41, and gave moments to 30 of 43 that have no magnetic order. Its competing phases and elements may have used any of our builds. Put on one zero, their energies agreed within 0.13 meV per atom in nine of ten, but about one magnetic run in fifty ended in another state."}, "notes": ["The moments are spins alone, and a site's is that within a sphere whose radius is about 0.4 of its atom's shortest bond.", "The values with spin–orbit coupling rest on a further run, with no atom moved and the spins started along c. All the others leave it out. A small change in Ce's spin doesn't show that the coupling matters little.", "r²SCAN leaves the 4f electron of trivalent Ce at the Fermi level, which can make an insulator a metal. A partly filled 4f shell has several states in r²SCAN, and a calculation can end in one that is up to 0.1 eV per atom above the lowest.", "The moment on Ce is the spin alone, without the orbital moment, which opposes the spin and is usually larger."], "caution": "Some of these results are doubtful; see the notes after them.", "structure": {"cell": {"a": 7.258}, "sites": [["Na", "4a", 0, 0, 0], ["Ce", "4b", 0.5, 0.5, 0.5], ["Os", "4c", 0.25, 0.25, 0.25], ["H", "24g", 0.0138, 0.25, 0.25]], "relaxed_in": "r²SCAN", "starting_structure": "a calculated one, made by putting other elements into a structure from the Materials Project or the Crystallography Open Database and relaxing it with the learned potential PET-OMat"}, "values": {"magnetic_order": "ferromagnetic", "kind_of_order_is_decided_in_this_method": false, "net_moment_μB_per_formula_unit": 1.0, "magnetisation_T": 0.12, "site_moments_μB": {"Ce": 0.95}, "with_spin_orbit": {"sizes_of_spin_moments_μB": {"Ce": 0.94}, "net_spin_moment_μB_per_formula_unit": 0.99}, "without_it_on_the_same_k_points": {"sizes_of_spin_moments_μB": {"Ce": 0.95}, "net_spin_moment_μB_per_formula_unit": 1.0}, "list_of_orders": [{"order": "parallel spins", "energy_meV_per_magnetic_atom": 0}, {"order": "spins opposed in half of the Ce–Ce pairs at 5.13 Å and all at 7.26 Å", "energy_meV_per_magnetic_atom": 0.5}, {"order": "spins opposed in 2/3 of the Ce–Ce pairs at 5.13 Å and 1/3 at 7.26 Å", "energy_meV_per_magnetic_atom": 0.7}, {"order": "spins opposed in 2/3 of the Ce–Ce pairs at 5.13 Å and none at 7.26 Å", "energy_meV_per_magnetic_atom": 0.7}]}, "ground_state": {"method": "r²SCAN", "program": "dft", "energy_above_hull_meV_per_atom": 0}, "notes_on_the_results": {"notes": ["By their coarse meshes of k-points, the list's energies can be several meV off.", "The lowest orders that were compared lie within 1 meV per magnetic atom of each other, so in this method the crystal would order only below about 10 K, if at all, unless other pairs of spins couple more strongly.", "The magnetic order is undecided, since the lowest states are too close to rank with confidence. One of them has opposed spins and no net moment, and the values are for another.", "This is the lowest state found from five collinear starts. The list's distances and energies, per Ce, are from rougher runs with fewer k-points, on the structure relaxed from parallel spins. With the full k-points, and relaxed only where that promised a gain, the best other state lies 0.5 meV per Ce higher. The gap depends on the order: in r²SCAN and on the same k-points, another state, with opposed spins and no net moment, has a gap that is 0.05 eV wider. The list leaves out the state without moments, which lies at +605.", "Beside the open 4f shell of trivalent Ce, the gap in r²SCAN usually opens at the 4f levels, and one of this size was typically a third of HSE06's in our tests."]}}